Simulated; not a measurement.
{"formula": "Y2CTe", "space_group": "R-3m", "property": "relaxed structure and formation energy", "method": {"name": "r²SCAN", "program": "dft", "known_error": "On compounds other than oxides and halides in our tests, it missed measured formation enthalpies by 0.06 eV per atom and volumes by 1.6% on average. Its competing phases and elements may have used any of our builds. Put on one zero, their energies agreed within 0.13 meV per atom in nine of ten, but about one magnetic run in fifty ended in another state."}, "notes": ["A learned potential took the relaxation's first steps, and DFT finished it. No distortion of lower symmetry was looked for, except any that an order of spins or orbitals brings, so the crystal may be unstable against one.", "The values with spin–orbit coupling rest on a further run, with no atom moved. All the others leave it out.", "The hull is built from a list of measured and predicted phases of these elements, in the same method. Most of those were relaxed by a learned potential and then loosely by DFT, which in a few left the potential's cell as it was.", "In our tests the cohesive energies of 22 transition metals missed by 0.4 eV per atom on average, and a compound carries its elements' errors in proportion.", "The states at the Fermi level are averaged over about 0.1 eV.", "The formation energy is relative to hcp Y (ferromagnetic in r²SCAN, unlike the real metal; the moments lower that metal by about 40 meV per Y atom), graphite and trigonal Te."], "values": {"formation_energy_eV_per_atom": -1.086, "energy_above_hull_meV_per_atom": 6, "cohesive_energy_eV_per_atom": 5.62, "band_gap_eV": 0.0, "states_at_fermi_level_per_eV_per_atom": 0.08, "unenhanced_sommerfeld_coefficient_mJ_per_K2_per_mol_of_atoms": 0.19, "density_g_per_cm3": 5.88, "volume_Å3_per_atom": 22.41, "magnetic_order": "none", "formation_energy_with_spin_orbit_eV_per_atom": -1.082, "band_gap_with_spin_orbit_eV": 0.0, "states_at_fermi_level_with_spin_orbit_per_eV_per_atom": 0.08, "dimensions_of_bonding": 3, "is_polar": false, "nearest_neighbours_Å": {"Y–C": 2.58, "Y–Te": 3.11}, "neighbours": {"Y": "3 C at 2.58 Å, 3 Te at 3.11 Å and 3 Y at 3.44 Å [YC₃Te₃ octahedron, angles 77 to 97°]", "C": "6 Y at 2.58 Å", "Te": "6 Y at 3.11 Å"}, "lowest_mixture_of_other_formulas": [{"formula": "Y6C3Te2", "space_group": "C2/m", "share_of_atoms": 0.5, "formation_energy_eV_per_atom": -0.917, "structure_is_from": "Alexandria"}, {"formula": "Y6CTe5", "space_group": "C2/m", "share_of_atoms": 0.273, "formation_energy_eV_per_atom": -1.414, "structure_is_from": "Alexandria"}, {"formula": "Y2C2Te", "space_group": "Cmcm", "share_of_atoms": 0.227, "formation_energy_eV_per_atom": -0.952, "structure_is_from": "our own calculations"}], "energy_above_that_mixture_meV_per_atom": -25}, "structure": {"cell": {"a": 3.854, "c": 20.909}, "sites": [["Y", "6c", 0, 0, 0.2706], ["C", "3a", 0, 0, 0], ["Te", "3b", 0, 0, 0.5]], "relaxed_in": "r²SCAN", "before_relaxation": {"source": "a calculated one from the Alexandria database", "space_group": "R-3m", "cell": {"a": 3.842, "c": 21.082}, "sites": [["Y", "6c", 0, 0, 0.2709], ["C", "3a", 0, 0, 0], ["Te", "3b", 0, 0, 0.5]]}}, "notes_on_the_results": {"notes": ["Through its 3 C and 3 Te, Y shares edges with 12 Y, and corners with 6 Y (Y–C/Te–Y 180°).", "The crystal lies 6 meV per atom above another structure of this formula, one from OQMD in space group P6_3/mmc. That structure has a formation energy of −1.092 eV per atom and 22.5 Å³ per atom, and is listed with 8 atoms in its primitive cell. On its own mesh of k-points, that structure's gap is zero in r²SCAN.", "No lower state came from starting with parallel spins.", "It has no gap, as the valence and conduction bands overlap, by at least 0.47 eV.", "With spin–orbit coupling it has no gap, as the valence and conduction bands overlap by at least 0.71 eV. Without it there is none, as they overlap by at least 0.47 eV. The two overlaps come from different k-points, so a change in them needn't all be the coupling's."]}, "run_times": {"relaxation_and_ground_state": ["The learned potential PET-MAD, first guess at the structure, which DFT may not use (4 atoms): 11 s on 4 vCPUs (AMD EPYC).", "r²SCAN single point, 4 runs (4 atoms): from 5 s (392 k-points, light settings) to 8 s (392 k-points, spin-polarised, light settings) on 4 vCPUs (AMD EPYC), summing to 27 s.", "r²SCAN relaxation (4 atoms, 500 k-points, 5 steps): 10 s on 4 vCPUs (AMD EPYC).", "r²SCAN relaxation (4 atoms, 2,916 k-points, 5 steps): 14 s on 16 vCPUs (AMD EPYC).", "r²SCAN single point with band energies, 2 runs (4 atoms, 500 k-points): 8 s (bands at 8 k-points) and 11 s (bands at 266 k-points) on 4 vCPUs (AMD EPYC).", "r²SCAN single point with band energies (4 atoms, 500 k-points, bands at 836 k-points): 8 s on 16 vCPUs (AMD EPYC).", "r²SCAN single point with density of states (4 atoms, 1,728 k-points): 16 s on 4 vCPUs (AMD EPYC).", "r²SCAN+SOC single point with density of states (4 atoms, 1,728 k-points): 15 s on 16 vCPUs (AMD EPYC).", "r²SCAN+SOC single point with band energies (4 atoms, 1,728 k-points, bands at 10 k-points): 11 s on 16 vCPUs (AMD EPYC).", "Together these used 18 vCPU-minutes."]}}